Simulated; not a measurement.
{"subject": "Segregation of Cl in place of Si to the Σ11 (113)[1-10] symmetric tilt boundary of CoSi2 (fluorite)", "series": ["Guests in place of Si at the Σ11 (113)[1-10] symmetric tilt boundary of CoSi2 (fluorite), in which the guest changes", "Cl in place of Si at the grain boundaries of CoSi2 (fluorite), in which the boundary changes"], "method": "Plane-wave PAW r²SCAN, at a cutoff of 510 eV, with no spin–orbit coupling, zero-point energy or entropy. The periodic cell has 180 sites and one guest for every 0.94 nm² of the boundary, 8.4 Å from its images. Its size is fixed, and its second boundary, whose atoms are held, is 12.1 Å away. The learned potential PET-MAD proposed forms at the boundary from 94 starts. r²SCAN relaxed 16 of those forms, mostly the likeliest to be lowest. The perfect crystal, in a cell of 96 sites, was searched likewise. Throughout, the perfect crystal included, the guest replaces one Si atom. It may prefer another sort of site, which isn't compared here. A guest beside a vacancy wasn't tried, and a large one may lie lower there. Relaxations ran to 0.015 eV/Å, looser than the program's default, on 4 k-points with a Gaussian smearing of 0.25 eV. Each energy is a single point on 25 k-points, at a smearing of 0.15 eV, with a search for lower electronic states, extrapolated to no smearing. In those the program solves a few k-points and interpolates to the rest, which isn't its default, and the search's trials take a coarser mesh. The other cells' meshes are about as dense. The other methods are such single points on r²SCAN's lowest structures, scaled to their own volume of CoSi2: PBEsol (390 eV, lengths × 0.9993) and RPBE (390 eV, lengths × 1.0144). Neighbours are an element's atoms up to 1.25 times as far as its nearest. A Bader charge is left out where the program warned that the basins are ill-defined. A segregation energy is a form's energy less that of the guest's lowest form in the perfect crystal, so a negative one means that the boundary binds it. The perfect crystal's lowest form was also relaxed in r²SCAN in a cell of 324 sites. That changes its lowest energy by -0.10 eV in r²SCAN, and the segregation energies count from there. PBEsol and RPBE take r²SCAN's change. Whether the guest would dissolve or precipitate isn't tested.", "known_errors": "In our tests on 6 cases in conducting compounds, twice the area moved the lowest segregation energy by 0.03 eV on average (3% of the mean size, and at most 0.05 eV), and the change in the work of separation by 0.02 eV on average (2% of the mean size, and at most 0.03 eV). Harder searches on other potentials found a form over 0.05 eV lower, in the bulk or at the boundary, in 1 of 20 random cases, and on the faces in 1 of 20. The wider cells were of NiAl, RuAl and TiN, the searches were in those, ZrN and TaN, and neither had a silicide or an antisite. ", "lab_check": "Too few measurements could be compared to pass or fail our segregation energies in conducting compounds. Against the only one, a loosely measured free energy in NiAl, r²SCAN bound the guest too strongly, by 438% of the measured size.", "clean_boundary": {"method": "r²SCAN", "crystal": "fluorite", "sigma": 11, "disorientation_deg": 50.48, "energy_J_m2": 1.024, "excess_volume_A": 0.06, "work_of_separation_J_m2": 3.26, "roomiest_hole_radius_A": 2.29, "roomiest_hole_radius_in_the_bulk_A": 2.3, "repeat_in_coincidence_cells": 2, "found_by": "A search of 2,272 trials on interatomic potentials, ranked by the learned PET-MAD, varied the grains' slide, the boundary's number of atoms and its repeat, at the crystal's composition. r²SCAN relaxed the lowest candidates, and this is the lowest of those that ended soundly, or the simplest that ties with it."}, "doubts": ["Some of these results are doubtful; see the notes after them."], "in_the_perfect_crystal": [{"form": "in place of Si", "r²SCAN": {"site_without_the_guest": {"neighbours": "4 Co at a mean 2.30 Å and 6 Si at a mean 2.66 Å", "Voronoi_volume_A3": 13.5}, "guest_to_neighbours_A": {"Co": [2.25, 2.26, 2.26, 2.26], "Si": [2.79, 2.79, 2.79, 2.8, 2.8, 2.8]}, "guest_Voronoi_volume_A3": 14.3, "largest_move_of_the_host_A": 0.14, "guest_Bader_charge_e": -0.56}}], "at_the_boundary": [{"form": "in place of Si, 0.5 Å from the plane", "such_places_per_nm2": 2.13, "r²SCAN": {"site_without_the_guest": {"neighbours": "4 Co at a mean 2.33 Å and 6 Si at a mean 2.73 Å", "Voronoi_volume_A3": 14.7}, "guest_off_that_site_A": 0.78, "guest_to_neighbours_A": {"Si": [2.21], "Co": [2.22, 2.46]}, "guest_Voronoi_volume_A3": 17.6, "largest_move_of_the_host_A": 0.42, "segregation_energy_eV": -1.15}}, {"form": "in place of Si, 0.5 Å from the plane (the roomiest site)", "such_places_per_nm2": 2.13, "r²SCAN": {"site_without_the_guest": {"neighbours": "4 Co at a mean 2.33 Å and 6 Si at a mean 2.74 Å", "Voronoi_volume_A3": 14.8}, "guest_off_that_site_A": 0.73, "guest_to_neighbours_A": {"Co": [2.25, 2.42, 2.77], "Si": [2.26]}, "guest_Voronoi_volume_A3": 17.6, "largest_move_of_the_host_A": 0.4, "guest_Bader_charge_e": -0.71, "segregation_energy_eV": -1.12}}, {"form": "in place of Si, 0.9 Å from the plane", "such_places_per_nm2": 2.13, "r²SCAN": {"site_without_the_guest": {"neighbours": "3 Co at a mean 2.32 Å and 6 Si at a mean 2.57 Å", "Voronoi_volume_A3": 13.5}, "guest_off_that_site_A": 0.98, "guest_to_neighbours_A": {"Co": [2.21, 2.22], "Si": [2.25, 2.62, 2.63, 2.67]}, "guest_Voronoi_volume_A3": 15.6, "largest_move_of_the_host_A": 0.39, "guest_Bader_charge_e": -0.78, "segregation_energy_eV": -1.02}}, {"form": "in place of Si, 1.1 Å from the plane", "such_places_per_nm2": 2.13, "r²SCAN": {"site_without_the_guest": {"neighbours": "4 Co at a mean 2.42 Å and 6 Si at a mean 2.67 Å", "Voronoi_volume_A3": 14.2}, "guest_off_that_site_A": 0.92, "guest_to_neighbours_A": {"Co": [2.37, 2.4, 2.5], "Si": [2.68, 2.73, 2.83, 3.05, 3.21, 3.23, 3.24]}, "guest_Voronoi_volume_A3": 17.3, "largest_move_of_the_host_A": 0.42, "guest_Bader_charge_e": -0.62, "segregation_energy_eV": -0.98}}, {"form": "in place of Si, 0.9 Å from the plane", "such_places_per_nm2": 2.13, "r²SCAN": {"site_without_the_guest": {"neighbours": "3 Co at a mean 2.28 Å and 4 Si at a mean 2.46 Å", "Voronoi_volume_A3": 13.2}, "guest_off_that_site_A": 0.87, "guest_to_neighbours_A": {"Co": [2.16, 2.16], "Si": [2.21, 2.52, 2.62, 2.64]}, "guest_Voronoi_volume_A3": 14.9, "largest_move_of_the_host_A": 0.3, "guest_Bader_charge_e": -0.81, "segregation_energy_eV": -0.7}}, {"form": "in place of Si, 0.9 Å from the plane", "such_places_per_nm2": 2.13, "r²SCAN": {"site_without_the_guest": {"neighbours": "4 Co at a mean 2.41 Å and 6 Si at a mean 2.69 Å", "Voronoi_volume_A3": 14.2}, "guest_off_that_site_A": 0.92, "guest_to_neighbours_A": {"Co": [2.39, 2.42, 2.48], "Si": [2.66, 2.71, 2.87, 3.07, 3.09, 3.1, 3.13]}, "guest_Voronoi_volume_A3": 17.2, "largest_move_of_the_host_A": 0.31, "guest_Bader_charge_e": -0.6, "segregation_energy_eV": -0.62}}, {"form": "in place of Si, 1.3 Å from the plane (the tightest site)", "such_places_per_nm2": 2.13, "r²SCAN": {"site_without_the_guest": {"neighbours": "4 Co at a mean 2.34 Å and 6 Si at a mean 2.54 Å", "Voronoi_volume_A3": 12.1}, "guest_off_that_site_A": 0.96, "guest_to_neighbours_A": {"Co": [2.14, 2.6], "Si": [2.2, 2.52]}, "guest_Voronoi_volume_A3": 15.3, "largest_move_of_the_host_A": 0.96, "guest_Bader_charge_e": -0.76, "segregation_energy_eV": -0.18}}], "lowest_form": {"segregation_energy_eV": {"r²SCAN": -1.15, "PBEsol": -0.81, "RPBE": -1.02}, "agreement": "The methods agree on the sign. In r²SCAN, PBEsol and RPBE the boundary binds the guest. They span 0.34 eV, or 30% of the largest."}, "cohesion": {"method": "The cell is parted at the weakest cut that was found for the clean boundary (others may be as weak) by 13 Å of vacuum, with a dipole correction, and relaxed. The change in the work of separation is the guest's energy on the faces less that in its lowest form at the boundary (Rice and Wang's measure), so a positive one strengthens it and a negative one embrittles it. This is ideal brittle parting, with no plasticity, and it matters only as far as the guest gathers there. r²SCAN relaxed 3 of the potential's forms on the faces.", "lab_check": "Too few measurements could be compared to pass or fail our changes to cohesion in conducting compounds. r²SCAN had the right sign for 0 of 2 guests that mechanical tests find to strengthen NiAl's boundaries, or for 2 of 2 with the guest left where the cut finds it. No other compound was checked.", "doubts": ["Some of these results are doubtful; see the notes after them."], "with_the_guest_in_its_lowest_form_on_or_just_under_either_face": {"form": "0.7 Å beyond the outermost plane of a face that ends in Co and Si, with one Si site left empty 2.7 Å away", "r²SCAN": {"site_without_the_guest": {"neighbours": "2 Co at a mean 2.34 Å and 3 Si at a mean 2.51 Å"}, "guest_off_that_site_A": 2.74, "guest_to_neighbours_A": {"Co": [2.23], "Si": [2.33]}, "largest_move_of_the_host_A": 0.3, "guest_Bader_charge_e": -0.65, "change_in_work_function_eV": -0.07, "segregation_energy_eV": -4.66}}, "with_the_guest_left_where_that_cut_finds_it": {"form": "1.1 Å beyond the outermost plane of a face that ends in Co and Si, with one Si site left empty 2.1 Å away", "r²SCAN": {"site_without_the_guest": {"neighbours": "3 Co at a mean 2.33 Å and 3 Si at a mean 2.64 Å"}, "guest_off_that_site_A": 2.13, "guest_to_neighbours_A": {"Co": [2.21, 2.33]}, "largest_move_of_the_host_A": 0.18, "guest_Bader_charge_e": -0.55, "change_in_work_function_eV": 0.09, "segregation_energy_eV": -4.56}, "change_in_work_of_separation_eV_per_guest": {"r²SCAN": -3.41, "PBEsol": -3.15, "RPBE": -3.18}}, "notes_on_the_results": {"doubts": ["In r²SCAN, on the faces, the cell without the guest is magnetic, which may be an artefact.", "So its faces are metastable, and the value of a guest that disturbs them is unsure by up to about 0.6 eV."]}}, "structure": {"about": "The lowest form at the boundary, relaxed in r²SCAN, in Å, from the guest outwards. The boundary is normal to z.", "cell": [[9.397, 6.233, 0.0], [-5.638, 6.233, 0.0], [0.0, 0.0, 24.167]], "atoms": "Cl 0.00 0.00 0.00; Si -0.16 0.49 2.15; Co -0.28 2.07 -0.76; Co -0.17 -1.82 1.65; Co -2.09 0.26 -1.88; Si 1.74 -2.35 0.60; Si -0.13 0.83 -2.99; Si 1.75 2.39 0.95; Co -0.20 -1.55 -2.70; Si 1.69 -2.08 -1.64; Si -2.07 -2.35 0.64; Si -2.04 2.35 0.97; Si -2.02 -2.16 -1.63; Si 1.74 -1.03 2.79; Si 1.69 2.46 -2.04; Si -2.07 -1.04 2.79; Co 1.70 1.29 2.96; Si 3.69 -0.47 -0.48; Co -2.04 1.26 2.97; Si -3.83 -0.53 -0.48; Si -2.11 2.57 -2.14; Si -0.18 3.96 0.62; Si 3.57 0.73 1.78; Si -0.16 -4.02 0.79; Co 3.63 1.93 -0.57; Co 3.60 -1.54 1.53; Si 1.69 -0.83 -3.86; Co -3.85 1.80 -0.59; Si -0.17 -3.84 -1.98; Si -3.93 0.70 1.77; Si -0.19 4.12 -1.69; Co -3.93 -1.57 1.55; Si -2.07 -0.89 -3.93; Si -0.17 -2.74 3.64; Si 3.49 0.90 -2.92; Co 3.59 -1.37 -2.61; Si -0.17 1.87 4.30; Co 1.70 1.46 -4.13; Co -2.09 1.43 -4.11; Co -3.92 -1.43 -2.60; Co -2.14 -4.41 -0.56; Si -4.02 0.86 -2.93; Co 1.70 4.67 1.53; Si 1.70 3.54 3.54; Si 1.71 0.16 5.06; Si -0.19 -2.56 -4.70; Si -2.04 3.53 3.53; Si 3.59 4.04 0.58; Si -2.06 0.15 5.06; Co 1.72 -2.15 4.76; Co -2.06 -2.15 4.77; Si -3.96 -3.90 0.96; Si -0.20 2.00 -5.35; Co 1.68 4.82 -2.61; Co -0.17 -4.94 2.93; Co 5.44 0.28 -1.84; Si 3.57 4.20 -1.65; Si -3.94 -3.67 -2.09; Si 3.58 1.85 4.23; Si 1.56 5.71 -0.48; Si -3.94 -2.70 3.56; Si -3.93 1.83 4.22; Si -2.07 -5.51 1.77; Si -0.17 -1.57 5.95; Si 1.69 3.70 -4.65; Si 5.47 -0.99 2.78; Co -0.17 4.10 4.75; Co -0.19 -4.78 -4.10; Co -0.17 0.73 6.27; Co 5.46 1.29 2.97; Si 3.57 -2.54 -4.64; Co 1.70 -1.97 -5.85; Si 1.70 0.32 -6.16; Si -1.98 -5.36 -2.90; Si -2.06 -4.41 4.24; Si -5.81 -0.99 2.77; Si -2.07 0.31 -6.18; Co -2.07 -2.00 -5.88; Si -3.94 -2.55 -4.65; Si 3.59 2.01 -5.35; Si 5.45 -0.87 -3.93; Si -3.94 2.00 -5.36; Co 5.46 1.44 -4.08; Si -5.82 -0.83 -3.86; Si 3.59 -1.56 5.93; Si -2.07 -4.24 -5.35; Si -0.18 -1.42 -7.06; Co 3.58 0.75 6.23; Co 3.58 4.10 4.75; Co -0.19 4.24 -5.87; Si -3.94 -1.56 5.93; Si -0.18 2.99 6.75; Co -0.18 0.89 -7.34; Co -3.94 0.75 6.22; Si 5.46 0.17 5.05; Si 1.71 -3.25 6.76; Si -5.82 0.18 5.04; Si 1.70 4.67 5.94; Si 1.71 1.30 7.45; Si -2.07 -3.25 6.76; Si -2.06 1.30 7.45; Si 3.57 -1.41 -7.05; Co 3.58 4.26 -5.83; Si 3.59 2.99 6.74; Si -3.95 -1.41 -7.05; Co 3.58 0.89 -7.34; Si 5.46 0.32 -6.17; Si -0.17 -0.41 8.24; Co -3.95 0.89 -7.34; Co -0.18 -2.70 8.01; Si -0.18 3.14 -7.88; Si -5.83 0.32 -6.16; Co -2.05 -5.50 6.26; Si 1.69 -3.08 -7.86; Si 1.70 4.81 -7.05; Si -2.06 -3.10 -7.88; Si 1.70 1.46 -8.54; Si -2.07 1.45 -8.55; Co 1.70 3.54 8.00; Si 3.58 -0.36 8.17; Si -0.17 -4.93 7.45; Co -2.05 3.55 8.01; Si -3.95 -0.37 8.17; Si 3.57 3.15 -7.85; Co -3.94 -2.68 8.00; Co -2.06 -5.35 -7.35; Si -0.17 -0.25 -9.32; Si 5.46 1.30 7.45; Co -0.18 -2.53 -9.14; Si 1.62 -2.10 9.19; Si -1.99 -2.13 9.18; Co 1.73 0.21 9.51; Co -2.09 0.16 9.49; Si -0.19 -4.78 -8.55; Si 3.57 -0.26 -9.31; Co 1.70 3.70 -9.14; Si -0.10 4.11 9.18; Co 3.57 -2.53 -9.12; Si -3.95 -0.26 -9.31; Si 1.71 5.83 8.24; Si 5.46 1.45 -8.55; Co -3.94 -2.53 -9.11; Si -2.03 2.44 9.98; Si -0.19 0.78 10.45; Si 1.69 2.58 10.10; Si 1.70 -1.95 -10.31; Si 3.50 4.13 9.20; Si -2.06 -1.98 -10.31; Co 1.71 0.36 -10.56; Co -2.07 0.30 -10.54; Si -0.19 -3.66 10.10; Co 5.43 0.16 9.49; Co 3.58 -1.52 10.26; Si 3.58 0.94 10.45; Co -3.94 -1.52 10.26; Co -5.79 0.21 9.51; Si -0.18 4.25 -10.31; Si 1.71 5.98 -9.32; Si -3.94 0.94 10.45; Si -3.91 -3.80 9.98; Si -0.19 0.97 -11.49; Si -2.05 2.64 -11.10; Si 1.69 2.69 -11.21; Si 3.58 4.28 -10.31; Si -0.19 -3.54 -11.21; Si 1.83 -0.72 11.61; Si -2.18 -0.75 11.61; Co 5.45 0.30 -10.54; Co -0.25 3.08 11.50; Si -2.06 -5.45 10.45; Si 3.59 1.04 -11.46; Co -5.81 0.36 -10.56; Co 1.76 -3.10 11.55; Co -2.13 -3.15 11.50; Si -3.93 1.04 -11.46; Si -3.93 -3.60 -11.10; Co 3.64 3.14 11.55; Si 5.33 -0.75 11.61; Si -2.07 -5.26 -11.49; Si -5.69 -0.72 11.61"}, "notes_on_the_results": {"doubts": ["In r²SCAN, at the boundary, the final single point has forces of up to 0.29 eV/Å, so the form may lie somewhat lower."]}, "run_times": ["relaxations with the learned potential PET-MAD, which propose the guest's sites, 3 runs (96 to 180 atoms): 51 to 1,403 s each on 16 vCPUs (AMD EPYC).", "r²SCAN relaxation, 22 runs (96 to 180 atoms): 60 to 970 s each on 8 vCPUs (AMD EPYC).", "r²SCAN single point, with a search for lower electronic states, in the DFT code, 4 runs (96 atoms): 323 to 506 s each on 8 vCPUs (AMD EPYC).", "PBEsol stresses of the perfect crystal, for its lattice, in the DFT code (3 atoms): 6 s on 16 vCPUs (AMD EPYC).", "PBEsol single point, with a search for lower electronic states, in the DFT code, 2 runs (96 atoms): 156 to 176 s each on 8 vCPUs (AMD EPYC).", "RPBE stresses of the perfect crystal, for its lattice, in the DFT code (3 atoms): 6 s on 16 vCPUs (AMD EPYC).", "RPBE single point, with a search for lower electronic states, in the DFT code, 2 runs (96 atoms): 163 to 203 s each on 8 vCPUs (AMD EPYC).", "r²SCAN single point, with a search for lower electronic states, in the DFT code, 9 runs (180 atoms): 55 to 111 s each on one H200.", "r²SCAN single point, with a search for lower electronic states, in the DFT code, 5 runs (180 to 324 atoms): 68 to 127 s each on one H100.", "PBEsol single point, with a search for lower electronic states, in the DFT code, 3 runs (180 atoms): 21 to 33 s each on one H200.", "RPBE single point, with a search for lower electronic states, in the DFT code, 2 runs (180 atoms): 23 to 27 s each on one H200.", "r²SCAN relaxation, 4 runs (180 to 324 atoms): 14 to 28 s each on one H100.", "r²SCAN relaxation, 4 runs (180 atoms): 683 to 8,235 s each on 16 vCPUs (AMD EPYC, Intel Xeon).", "r²SCAN relaxation (180 atoms): 16 s on one H200.", "r²SCAN single point, with a search for lower electronic states, in the DFT code, 3 runs (180 atoms): 2,209 to 3,089 s each on 32 vCPUs (Intel Xeon).", "PBEsol single point, with a search for lower electronic states, in the DFT code, 2 runs (180 atoms): 38 to 53 s each on one H100.", "RPBE single point, with a search for lower electronic states, in the DFT code, 3 runs (180 atoms): 41 to 51 s each on one H100."]}